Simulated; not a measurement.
{"formula": "InSe3", "space_group": "P1", "property": "large polarons", "method": {"name": "r²SCAN+rVV10, by Fröhlich's model and Feynman's solution of it, from the band masses, the Born charges and the vibrations at Γ, with the response to a field in r²SCAN", "program": "dft", "known_error": "In our tests on six simple semiconductors and halides, the electrons' coupling lay within 20% of the value that follows from measurements in five (listed by Devreese, arXiv:cond-mat/0004497) and was half of it in CuCl (whose measured phonon we took from memory), and holes, edges of d or f bands and compounds of Pb, Bi or Po weren't tested."}, "notes": ["Spin–orbit coupling is left out. Where an edge is made of the levels of In or Se, other than s levels, it can change that carrier's mass severalfold, and the other values change with the mass.", "Masses are in electron masses, at the polar phonons' energy from each band edge, and α is the Fröhlich coupling. The model leaves out short-range forces, which can trap a carrier whatever its α.", "Here k is in the reciprocal vectors of the cell that is given."], "caution": "Some of these results are doubtful; see the notes after them.", "structure": {"cell": {"a": 4.08, "b": 6.962, "c": 8.953, "alpha": 69.69, "beta": 78.94, "gamma": 77.81}, "sites": [["In", "1a", 0, 0, 0], ["In", "1a", 0.4384, 0.7102, 0.3878], ["Se", "1a", 0.03, 0.6368, 0.2178], ["Se", "1a", 0.0359, 0.0206, 0.7051], ["Se", "1a", 0.2864, 0.4695, 0.6763], ["Se", "1a", 0.3289, 0.1021, 0.3473], ["Se", "1a", 0.3964, 0.2156, 0.0603], ["Se", "1a", 0.8138, 0.7211, 0.724]], "relaxed_in": "r²SCAN+rVV10", "starting_structure": "a calculated one from the Alexandria database"}, "values": {"electron_frohlich_coupling": null, "electron_polaron_binding_meV": null, "electron_polaron_mass_m_e": null, "hole_frohlich_coupling": null, "hole_polaron_binding_meV": null, "hole_polaron_mass_m_e": null, "mean_longitudinal_polar_phonon_meV": null}, "ground_state": {"method": "r²SCAN+rVV10", "program": "dft", "energy_above_hull_meV_per_atom": 63, "magnetic_order": "none"}, "notes_on_the_results": {"notes": ["A polar vibration is so soft that the coupling depends on small errors in the forces. The lowest polar one lies at 36 cm⁻¹, and its kinetic energy is 82% Se and 18% In. Adding (2.5 meV)² to the square of each vibration's energy changes the coupling by more than our limit of 8%.", "ε∞ is 8.09 and ε₀ is 12.1, and 1/ε∞ − 1/ε₀, as a mean over directions, is 0.0405. The longitudinal polar modes that screen most lie between 5 and 29 meV. One mean stands for them only roughly. Of all this, only ε∞ counts as a value.", "Electrons, at a point near k = (−0.01, 0.01, 0.31): the conductivity mass is 0.29, and α uses ⟨√m⟩² = 0.31. Summed over the polar modes, α is 0.79, and with a mean phonon of 13 meV the length √(ħ/2mω) is 30.5 Å. The polaron is bound by 10.5 meV, and its mass is 0.34. None of these numbers for the electrons counts as a value, since they rest on that soft vibration.", "Holes, at a point near k = (0.03, 0.41, −0.25): the conductivity mass is 1.1, and α uses ⟨√m⟩² = 1.3. Summed over the polar modes, α is 1.47, and with a mean phonon of 13 meV the length √(ħ/2mω) is 14.5 Å. The polaron is bound by 20.2 meV, and its mass is 1.7. With the band's anisotropy, the coupling is taken to add to the polaron's mass as α = 2.02 would in a round band. By direction and band, the masses run from about 0.58 to 3.7 or more, so one mass stands for them only roughly. None of these numbers for the holes counts as a value, since they rest on that soft vibration, and since in r²SCAN+rVV10 another valley at Γ, or a flat stretch of the band, lies within 0.05 eV of their edge, and the model leaves that out.", "With so narrow a calculated gap, ε∞ and a light band's mass can be far off, and the polarons' values with them.", "The remaining notes are on the crystal's structure and ground state.", "At its size, the gap in r²SCAN+rVV10 is typically 20 to 40% too narrow, by our tests, and can be under half the real one."]}, "run_times": {"this_property": ["r²SCAN+rVV10 finite-difference Γ-point phonons with their ground state (8 atoms, 112 k-points): 4.8 min on 16 vCPUs (Intel Xeon).", "r²SCAN DFPT permittivity and Born charges with their ground state (8 atoms, 112 k-points, further k-points of its own for the field's response): 7 s on one H100 GPU.", "r²SCAN+rVV10 single point with band energies, 6 runs (8 atoms, 48 k-points): from 9 s (bands at 1 k-point) to 67 s (bands at 393 k-points) on 4 vCPUs, summing to 2.6 min.", "Together these used 87 vCPU-minutes and 7 s of an H100."]}}